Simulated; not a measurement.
{"formula": "TlSmSe2", "space_group": "R-3m", "property": "surface energy and band edges", "of": {"face": "(1 0 -1 10)", "termination": "Se, with TlSm at 0.72 Å beneath it as cut"}, "method": {"name": "r²SCAN+rVV10 on a slab, with HSE06 for the band edges that are marked so", "program": "our DFT code", "known_error": "In our tests on ten faces, ionisation energies were on average 0.4 eV off in HSE06 and 0.8 in r²SCAN, and up to 1.1 and 1.7 too low (MgO), and seven faces' affinities 0.3 and 0.4 eV off on average, and up to 0.9 and 1.2; the surface energy is untested."}, "notes": ["The cut breaks 13.2 Tl–Se (3.30 Å) and 3.3 Sm–Se (2.92 Å) bonds per nm², for the two new faces together.", "The band edges leave out the 4f levels of Sm, which may really lie in the gap and set the ionisation energy or the affinity.", "The slab is bare and stoichiometric. A learned potential (PET-OMat) chose its cut and starting positions, from which r²SCAN+rVV10 relaxed it, with its middle held. A reconstruction may have been missed.", "The remaining notes are on the crystal's structure and ground state.", "Sm is calculated as trivalent, with its 4f electrons held in the core, so their moment and levels are left out. Its PAW file is pslibrary's, regenerated with an added f projector that was set by agreement with VASP.", "Sm's empty 4f level may really lie below the conduction band, and narrow the gap.", "The gap in r²SCAN+rVV10 is typically 20 to 30% too narrow, by our tests.", "The ground state's values with spin–orbit coupling are our DFT code's without it, plus the changes that VASP finds in r²SCAN, since our DFT code can't add it with our PAW files that hold 4f electrons in the core."], "values": {"surface_energy_J_per_m2": 0.5, "ionisation_energy_eV": 4.54, "electron_affinity_eV": 3.19, "ionisation_energy_hse06_eV": 4.61, "electron_affinity_hse06_eV": 2.95, "gap_at_face_eV": 1.35, "tensile_surface_stress_averaged_over_directions_N_per_m": 0.3, "outer_atoms_move_out_from_slab_middle_A": {"Se": -0.08}}, "structure": {"cell": {"a": 4.217, "c": 23.036}, "sites": [["Tl", "3a", 0, 0, 0], ["Sm", "3b", 0, 0, 0.5], ["Se", "6c", 0, 0, 0.2369]], "relaxed_in": "r²SCAN+rVV10", "starting_structure": "a calculated one from the Materials Project", "slab": {"atoms": 40, "thickness_A": 19.5, "surface_cell": {"a": 4.22, "b": 14.39, "gamma": 90.0}}}, "ground_state": {"method": "r²SCAN+rVV10", "program": "our DFT code", "energy_above_hull_meV_per_atom": 0, "magnetic_order_without_4f_moments": "none"}, "notes_on_the_results": {"notes": ["The values leave out spin–orbit coupling, which takes the crystal's gap from 1.35 to 1.31 eV, and can move both band edges."]}, "run_times": {"this_property": ["The learned potential PET-OMat, first guess at the structure, which DFT may not use (4 atoms): 7 s on 4 vCPUs (AMD EPYC).", "The learned potential PET-OMat, screening and relaxations of candidate slabs, 3 runs (at most 128 atoms): from 22 s (1 face) to 1.9 min (13 faces) on 16 vCPUs (Intel Xeon), summing to 2.9 min.", "Our DFT code, r²SCAN+rVV10 relaxation in a fixed cell, 6 runs (cell with vacuum): from 8 s (24 atoms, 12 k-points, 4 steps) to 72 s (40 atoms, 8 k-points, 5 steps) on 16 vCPUs, summing to 3.3 min.", "Our DFT code, r²SCAN+rVV10 single point, 7 runs: from 12 s (4 atoms, 120 k-points) to 43 s (28 atoms, 3 k-points, cell with vacuum) on 4 vCPUs (Intel Xeon), summing to 3.1 min.", "Our DFT code, r²SCAN+rVV10 single point, 5 runs (cell with vacuum): from 7 s (28 atoms, 15 k-points) to 28 s (40 atoms, 10 k-points) on 16 vCPUs, summing to 75 s.", "Our DFT code, r²SCAN+rVV10 single point with band energies, 3 runs (cell with vacuum): from 13 s (24 atoms, 15 k-points, bands at 26 k-points) to 95 s (40 atoms, 10 k-points, bands at 21 k-points) on 16 vCPUs, summing to 2.6 min.", "Our DFT code, r²SCAN+rVV10 single point with band energies, 2 runs (4 atoms, bands at 1 k-point): 7 s (64 k-points) and 9 s (196 k-points) on 4 vCPUs (Intel Xeon).", "Our DFT code, HSE06 single point with band energies (4 atoms, 196 k-points, bands at 3 k-points): 67 s on 16 vCPUs (AMD EPYC).", "Our DFT code, HSE06 single point, 3 runs (cell with vacuum): from 83 s (16 atoms, 6 k-points) to 16 min (28 atoms, 3 k-points) on 16 vCPUs, summing to 23 min.", "Together these used 9.4 vCPU-hours.", "These runs were for 3 cuts of its faces together."]}}